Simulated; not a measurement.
{"formula": "Rb4US5", "space_group": "I4", "property": "spin–orbit splittings at the band edges", "method": {"name": "r²SCAN with spin–orbit coupling", "program": "dft", "known_error": "In our tests on 11 semiconductors with no atom heavier than tellurium, r²SCAN's split-off energies were typically 5% under the measured ones (in Carrier and Wei, arXiv:cond-mat/0403409), while its gaps are usually too narrow, and its spin splittings have had only one test against measurement (Sakano et al., arXiv:1205.3005)."}, "notes": ["The bands, and so the gap, were made self-consistent with spin–orbit coupling, with no atom moved.", "Coordinates of k are in the reciprocal axes of the conventional cell.", "The remaining notes are on the crystal's structure and ground state.", "The gap in r²SCAN+rVV10 is typically 20 to 30% too narrow, by our tests.", "With spin–orbit coupling a gap in r²SCAN+rVV10 is usually too narrow, so it needn't be nearer the real one than the gap without."], "structure": {"cell": {"a": 9.97, "c": 6.416}, "sites": [["Rb", "8c", 0.0864, 0.3063, 0], ["U", "2a", 0, 0, 0.4707], ["S", "2a", 0, 0, 0.0785], ["S", "8c", 0.0838, 0.2371, 0.502]], "relaxed_in": "r²SCAN+rVV10", "starting_structure": "a calculated one from the Open Quantum Materials Database"}, "values": {"r²SCAN_gap_without_the_coupling_eV": 1.15, "r²SCAN_gap_with_the_coupling_eV": 0.93, "valence_top_at": "zone-boundary point k = (1, 0, 0)", "conduction_bottom_at": "near k = (0, 0, 0.5)", "valence_spin_splitting_meV": 0, "valence_spin_splitting_coefficient_α_eV_Å": "under 0.05", "conduction_spin_splitting_meV": 9}, "ground_state": {"method": "r²SCAN+rVV10", "program": "dft", "energy_above_hull_meV_per_atom": 61, "magnetic_order": "none"}, "notes_on_the_results": {"notes": ["Without the coupling, neither edge is a threefold level that lies clear of the other bands, so no split-off energy is given.", "Spins at the valence edge: the band's two branches lie within 1 meV of each other. Near the zone-boundary point k = (1, 0, 0) they have no splitting that is linear in k, or one with a coefficient under 0.05 eV Å. The fit gives about 0.005, which is too small to be resolved here.", "Spins at the conduction edge: the band's two branches lie 9.2 meV apart. The edge is a valley away from the k-points at which time reversal makes them meet, so it has no linear coefficient."]}, "run_times": {"this_property": ["r²SCAN single point, 2 runs (10 atoms): 20 s (32 k-points) and 28 s (160 k-points) on 4 vCPUs (Intel Xeon).", "r²SCAN single point with band energies, 2 runs (10 atoms, 32 k-points): 13 s (bands at 11 k-points) and 26 s (bands at 45 k-points) on 4 vCPUs (Intel Xeon).", "r²SCAN+SOC single point with band energies (10 atoms, 32 k-points, with a search for the band edges over many further k-points): 51 s on 16 vCPUs (Intel Xeon).", "Together these used 19 vCPU-minutes."]}}